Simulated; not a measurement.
{"formula": "CaS", "space_group": "Fm-3m", "property": "surface energy and band edges", "of": {"face": "(1 1 0)", "termination": "CaS, with CaS at 2.01 Å beneath it as cut"}, "method": {"name": "r²SCAN on a slab, with HSE06 for the band edges that are marked so", "program": "dft", "known_error": "In our tests on ten faces, ionisation energies were on average 0.4 eV off in HSE06 and 0.8 in r²SCAN, and up to 1.1 and 1.7 too low (MgO), and seven faces' affinities 0.3 and 0.4 eV off on average, and up to 0.9 and 1.2; the surface energy is untested."}, "notes": ["The band edges are the crystal's own, and leave out the face's states in the gap.", "The cut breaks 17.4 Ca–S (2.85 Å) bonds per nm², for the two new faces together.", "The slab is bare and stoichiometric. A learned potential (PET-OMat) chose its cut and starting positions, from which r²SCAN relaxed it, with its middle held. A reconstruction may have been missed.", "The remaining notes are on the crystal's structure and ground state.", "The gap in r²SCAN is typically 20 to 30% too narrow, by our tests."], "values": {"surface_energy_J_per_m2": 1.05, "ionisation_energy_eV": 5.12, "electron_affinity_eV": 2.32, "ionisation_energy_hse06_eV": 5.47, "electron_affinity_hse06_eV": 2.06, "gap_at_face_eV": 2.31, "filled_surface_states_above_valence_top_eV": 0.49, "tensile_surface_stress_averaged_over_directions_N_per_m": 0.6, "outer_atoms_move_out_from_slab_middle_A": {"Ca": -0.18, "S": 0.0}}, "structure": {"cell": {"a": 5.696}, "sites": [["Ca", "4a", 0, 0, 0], ["S", "4b", 0.5, 0.5, 0.5]], "relaxed_in": "r²SCAN", "starting_structure": "a measured one from the Crystallography Open Database", "slab": {"atoms": 22, "thickness_A": 22.2, "surface_cell": {"a": 4.03, "b": 5.7, "gamma": 90.0}}}, "ground_state": {"method": "r²SCAN", "program": "dft", "energy_above_hull_meV_per_atom": 0, "magnetic_order": "none"}, "notes_on_the_results": {"notes": ["Another cut of this face gives 0.81 J/m²."]}, "run_times": {"this_property": ["The learned potential PET-OMat, first guess at the structure, which DFT may not use (2 atoms): 7 s on 4 vCPUs (AMD EPYC).", "The learned potential PET-OMat, screening and relaxations of candidate slabs, 3 runs (at most 128 atoms): from 20 s (1 face) to 32 s (7 faces) on 16 vCPUs (AMD EPYC), summing to 77 s.", "r²SCAN relaxation in a fixed cell, 3 runs (cell with vacuum): from 12 s (10 atoms, 16 k-points, 3 steps) to 25 s (16 atoms, 12 k-points, 4 steps) on 4 vCPUs (AMD EPYC), summing to 52 s.", "r²SCAN relaxation in a fixed cell, 7 runs (cell with vacuum): from 11 s (22 atoms, 12 k-points, 4 steps) to 35 s (64 atoms, 6 k-points, 4 steps) on 16 vCPUs (AMD EPYC), summing to 2.1 min.", "r²SCAN single point, 16 runs: from 5 s (10 atoms, 9 k-points, cell with vacuum) to 53 s (32 atoms, 12 k-points, cell with vacuum) on 4 vCPUs (AMD EPYC), summing to 4.9 min.", "r²SCAN single point, 4 runs (cell with vacuum): from 13 s (32 atoms, 16 k-points) to 31 s (64 atoms, 8 k-points) on 16 vCPUs (AMD EPYC), summing to 85 s.", "r²SCAN single point with band energies, 3 runs: from 4 s (2 atoms, 6×6×6 k-mesh, bands at 1 k-point) to 22 s (14 atoms, 25 k-points, bands at 23 k-points, cell with vacuum) on 4 vCPUs (AMD EPYC), summing to 30 s.", "r²SCAN single point with band energies, 4 runs (cell with vacuum): from 17 s (22 atoms, 20 k-points, bands at 33 k-points) to 90 s (64 atoms, 8 k-points, bands at 18 k-points) on 16 vCPUs (AMD EPYC), summing to 3.1 min.", "HSE06 single point (2 atoms, 6×6×6 k-mesh): 16 s on 16 vCPUs (Intel Xeon).", "HSE06 single point, 5 runs (cell with vacuum): from 7 s (10 atoms, 9 k-points) to 47 s (48 atoms, 3 k-points) on 16 vCPUs (AMD EPYC), summing to 2.4 min.", "Together these used 3.2 vCPU-hours.", "These runs were for 5 cuts of its faces together."]}}